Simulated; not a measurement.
{"formula": "YSi", "space_group": "Cmcm", "property": "optical response and colour of a metal", "method": {"name": "r²SCAN", "program": "dft", "known_error": "In our tests on 21 metals, its reflectance near 633 nm missed the measured one by 4 percentage points in the median, but by 19 to 28 in copper, TiN and AuAl₂, and in an earlier test by 38 in VN."}, "notes": ["The spectrum is that of independent particles, without local fields or spin–orbit coupling. The free electrons' damping isn't calculated, but taken as 0.1 eV. The transitions between bands are smeared by 0.1 eV, and their lifetimes, which would smooth peaks and dips, are left out.", "A reflectance is a flat surface's at normal incidence, and the colour is that of its mirror reflection in daylight. They and ε are means over polarisations. The film is free-standing and has that mean ε, and the sunlight is AM1.5G. The sphere is far smaller than the wavelength, and a value for a range is a mean over photon energy. The dip is the lowest clear local minimum from 390 to 750 nm, and its place is only rough.", "The lowest plasmon is taken as the first energy at which ε₁ rises through zero with an ε₂ under 2, or under 5 if that zero is sharp. The strongest peak of energy loss can lie far higher. Over 8 eV ε₁ often grazes zero, so the plasmon can be many eV wide, and another zero could have counted. Its energy hasn't been tested against measurement."], "structure": {"cell": {"a": 4.287, "b": 10.561, "c": 3.84}, "sites": [["Y", "4c", 0, 0.1404, 0.25], ["Si", "4c", 0, 0.4244, 0.25]], "relaxed_in": "r²SCAN", "starting_structure": "a calculated one from the Materials Project"}, "values": {"unscreened_plasma_energy_of_free_electrons_eV": 3.78, "least_unscreened_plasma_energy_over_polarisations_eV": 2.05, "polarisation_of_plasmon_and_onset": "along c", "lowest_plasmon_eV": 14.92, "interband_onset_eV": null, "reflectance_percent": {"450 nm": 44, "550 nm": 40, "633 nm": 43, "650 nm": 42}, "permittivity_at_633_nm": {"ε1": 7.3, "ε2": 15}, "dip_in_reflectance": {"wavelength_nm": 710, "reflectance_percent": 40}, "interband_ε2": {"0.5 eV": 11, "0.75 eV": 23, "1 eV": 18, "1.25 eV": 13, "1.5 eV": 12, "2 eV": 15, "3 eV": 14, "5 eV": 8.7}, "colour_CIELAB": {"L*": 70, "a*": 3, "b*": -3, "C*": 4}, "sunlight_absorbed_by_an_opaque_piece_percent": 52, "daylight_through_a_10_nm_film_percent": 32, "width_of_hyperbolic_range_eV": 0.38, "absorption_of_a_small_sphere_in_water_um2_per_um3": {"400 to 700 nm": 12, "700 to 1350 nm": 7.4}, "mean_interband_ε2_from_800_to_2500_nm": 16}, "ground_state": {"method": "r²SCAN", "program": "dft", "energy_above_hull_meV_per_atom": 0, "magnetic_order": "none"}, "notes_on_the_results": {"notes": ["The free electrons' plasma energy is 3.78 eV (2.1 along a, 2.8 along b and 5.5 along c). The plasmon is given for light polarised along c, where the crystal conducts best. That polarisation's ε₁ first rises through zero at 1.57 eV, but with an ε₂ of 11 that is too damped to count as a plasmon. The lowest zero that is sharp, or has little loss, is the plasmon at 14.92 eV.", "Up to 8 eV, the mean ε₂ of the transitions between bands has local peaks of 24 at 0.8 eV and 16 at 3.2 eV. For light polarised along c, the ε₂ of the transitions between bands is already over 1 at 0.3 eV, the lowest energy that is looked at, so no onset is given. A clear window, in which it stays under 1 just above the plasmon, is looked for only where the plasmon lies under 5 eV.", "At 633 nm, depending on the polarisation, it reflects 49% along a, 40% along b and 40% along c, a contrast of 10 points by the unrounded values.", "The absorption of a small sphere of it in water has no strong, clear peak between 0.5 and 5 eV, but rises to 53 μm² per μm³ by 5 eV. The sphere's plasmon needs ε₁ near −3.5 and a small ε₂.", "From 0.51 eV to 0.89 eV the crystal is hyperbolic: ε₁ is negative for one polarisation and positive for another, and in both larger in size than ε₂. The loss matters least at 0.73 eV, where ε is 17 + 9.3i along a, 16 + 55i along b and −33 + 15i along c. Its lower end is set by the positive ε₁, where ε is 8.7 + 8.7i along a. Its upper end is set by the negative ε₁, where ε is −15 + 15i along c."]}, "run_times": {"this_property": ["r²SCAN single point with independent-particle optics (4 atoms, 640 k-points, 36 empty bands): 8.6 min on 4 vCPUs (Intel Xeon)."]}}